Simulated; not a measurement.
{"formula": "K5H3F2", "space_group": "C2/m", "property": "Bader charges", "method": {"name": "r²SCAN, with Bader's analysis of the density", "program": "our DFT code", "known_error": "In our tests on over 100 crystals, our DFT code's and VASP's mean charges of an element differed by 0.01 e in the median, and by about 0.3 e at most, in perchlorates, where our DFT code's match a calculation with all the electrons."}, "notes": ["A Bader charge is not an oxidation state: in a salt it's usually smaller, and in an alloy it also counts how the atoms share the space.", "Our own script averages the atoms' charges, and gives any maximum of the density on a bond between two like atoms of a non-metal or metalloid to those atoms.", "The remaining notes are on the crystal's structure and ground state.", "The gap in r²SCAN is typically 20 to 30% too narrow, by our tests."], "values": {"mean_charges_e": {"K": 0.82, "H": -0.77, "F": -0.88}, "mean_basin_volumes_Å3": {"K": 22.1, "H": 19.5, "F": 19.1}}, "structure": {"cell": {"a": 12.867, "b": 3.885, "c": 9.518, "beta": 119.45}, "sites": [["K", "2a", 0, 0, 0], ["K", "4i", 0.1982, 0, 0.8116], ["K", "4i", 0.4032, 0, 0.6072], ["H", "2c", 0, 0, 0.5], ["H", "4i", 0.2015, 0, 0.2951], ["F", "4i", 0.4007, 0, 0.0972]], "relaxed_in": "r²SCAN", "starting_structure": "a calculated one from the Alexandria database"}, "ground_state": {"method": "r²SCAN", "program": "our DFT code", "energy_above_hull_meV_per_atom": 6, "magnetic_order": "none"}, "run_times": {"this_property": ["Our DFT code, r²SCAN single point with Bader charges (10 atoms, 200 k-points): 22 s on 4 vCPUs (Intel Xeon)."]}}